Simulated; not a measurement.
{"formula": "MgAgAs", "space_group": "Pnma", "property": "electric field gradients and quadrupole couplings", "method": {"name": "r²SCAN", "program": "dft", "known_error": "In our tests on 74 crystals, 83 quadrupole couplings of various elements lay typically 10% from the measured ones, and within 25% four times in five, though small ones can be far off."}, "notes": ["The gradients are for atoms at rest. Vzz is the tensor's principal value of largest size. A coupling is the size of eQVzz/h, for the isotope's tabulated quadrupole moment Q (Stone, IAEA, INDC(NDS)-0833, 2021)."], "caution": "Some of these results are doubtful; see the notes after them.", "structure": {"cell": {"a": 7.028, "b": 4.083, "c": 7.948}, "sites": [["Mg", "4c", 0.049, 0.25, 0.1785], ["Ag", "4c", 0.1221, 0.25, 0.5576], ["As", "4c", 0.2257, 0.25, 0.8745]], "relaxed_in": "r²SCAN", "starting_structure": "a calculated one from the Open Quantum Materials Database"}, "values": {"sites": {"Mg": {"Vzz_1e21_V_per_m2": -0.39, "asymmetry": 0.41, "isotope": "25Mg", "quadrupole_coupling_size_MHz": 1.86, "highest_NQR_line_MHz": 0.54}, "Ag": {"Vzz_1e21_V_per_m2": -2.14, "asymmetry": 0.25}, "As": {"Vzz_1e21_V_per_m2": 8.53, "asymmetry": 0.29, "Vzz_axis": "at 29° to its shortest bond (to Ag)", "isotope": "75As", "quadrupole_coupling_size_MHz": 64.2, "highest_NQR_line_MHz": 32.5}}}, "ground_state": {"method": "r²SCAN", "program": "dft", "energy_above_hull_meV_per_atom": 100, "magnetic_order": "none"}, "notes_on_the_results": {"notes": ["By Löwdin's projections, As's p orbital along the axis of Vzz holds 1.48 electrons, and the two across it 1.61 each on average. These counts move charge from anions to cations, so they compare only between sites with like neighbours, and to about 0.03 electron. In our tests an imbalance of under 0.2 electron followed the gradient poorly.", "At Mg and Ag, a coarser mesh of k-points may change the gradient by up to a quarter, or by 0.04 × 10²¹ V/m² where it is small.", "The remaining notes are on the crystal's structure and ground state.", "The ground state's bands, in r²SCAN, touch or overlap only slightly, and that functional can close a real gap."]}, "run_times": {"this_property": ["r²SCAN single point with electric field gradients, 2 runs (12 atoms): 11 s (400 k-points) and 22 s (840 k-points) on 16 vCPUs (AMD EPYC).", "r²SCAN single point (12 atoms, 400 k-points): 15 s on 16 vCPUs (AMD EPYC).", "Together these used 13 vCPU-minutes."]}}